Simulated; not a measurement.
{"formula": "Tc(CO)3(OH)·H2O", "space_group": "I-4", "property": "band gap", "method": {"name": "HSE06, without phonons or spin–orbit coupling, but for the values that name the coupling", "program": "dft", "known_error": "In our tests on crystals of molecules or rare-gas atoms, HSE06's gap was 2 to 4.6 eV narrower than our G₀W₀'s and 3.8 narrower than one measured band gap, though 0.3 above one edge of absorption."}, "notes": ["Coordinates of k are in the reciprocal axes of the conventional cell."], "values": {"band_gap_eV": 4.2, "gap_type": "direct", "valence_top_at": "zone-boundary point k = (0.5, 0.5, 0)", "conduction_bottom_at": "zone-boundary point k = (0.5, 0.5, 0)", "least_direct_gap_eV": 4.2, "band_gap_with_spin_orbit_eV": 4.17}, "structure": {"cell": {"a": 11.473, "c": 8.718}, "sites": [["Tc", "8g", 0.035, 0.1473, 0.1356], ["H", "8g", 0.0149, 0.2986, 0.6374], ["H", "8g", 0.0361, 0.1835, 0.8306], ["H", "8g", 0.0717, 0.3848, 0.7508], ["C", "8g", 0.0255, 0.165, 0.3497], ["C", "8g", 0.0388, 0.7061, 0.1198], ["C", "8g", 0.1783, 0.2264, 0.1415], ["O", "8g", 0.0067, 0.3293, 0.7403], ["O", "8g", 0.0274, 0.1114, 0.8894], ["O", "8g", 0.0154, 0.1804, 0.48], ["O", "8g", 0.0815, 0.6156, 0.1066], ["O", "8g", 0.2271, 0.7675, 0.3526]], "relaxed_in": "r²SCAN+rVV10", "starting_structure": "a measured one from the Crystallography Open Database"}, "ground_state": {"method": "r²SCAN+rVV10", "program": "dft", "energy_above_hull_meV_per_atom": 107, "band_gap_eV": 3.27, "magnetic_order": "none"}, "notes_on_the_results": {"notes": ["The valence bands are as high at the zone-boundary point k = (0.5, 0, 0.5), to within 0.01 eV.", "The gap with spin–orbit coupling is HSE06's, less the 0.03 eV that the coupling takes from the gap in r²SCAN on this structure.", "The remaining notes are on the crystal's structure and ground state.", "Its volume ends 9% smaller than in the measured structure from which it began. The calculation leaves out thermal and zero-point expansion."]}, "run_times": {"this_property": ["HSE06 single point with band energies (48 atoms, 3×3×3 k-mesh, bands at 4 k-points): 47 s on 16 vCPUs (AMD EPYC).", "r²SCAN single point (48 atoms, 3×3×3 k-mesh): 32 s on 4 vCPUs (Intel Xeon).", "r²SCAN single point (48 atoms, 96 k-points): 29 s on 16 vCPUs (Intel Xeon).", "r²SCAN single point with band energies, 2 runs (48 atoms, 3×3×3 k-mesh, bands at 28 k-points): 11 to 16 s each on 16 vCPUs (AMD EPYC).", "r²SCAN+SOC single point with band energies (48 atoms, 3×3×3 k-mesh, with a search for the band edges over many further k-points): 53 s on 16 vCPUs (AMD EPYC).", "Together these used 44 vCPU-minutes.", "Of these, the runs added for a study of the band edges with spin–orbit coupling (methods run: r²SCAN, r²SCAN+SOC) used 31 vCPU-minutes.", "A calculation may also rest on runs that weren't added for it."]}}